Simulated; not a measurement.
{"formula": "BaYMnTe4", "space_group": "P2_1/m", "property": "lattice thermal conductivity", "of": {"temperature_K": 300}, "method": {"name": "harmonic phonons by finite displacements in r²SCAN+rVV10", "program": "Our DFT code for the forces and phonopy 4.13 for the interpolation, with our own scripts for the force constants and sums", "known_error": "In our tests of r²SCAN, 11 of 136 crystals with a measured structure had an imaginary mode, and in 7 crystals whose lowest mode was at 20i to 73i cm⁻¹, VASP's lay within 9 cm⁻¹ of it."}, "notes": ["Its magnetic state has less symmetry than its space group, as has any distortion that comes with it, which can split modes, and where it makes two kinds of one named point, the softer is listed.", "Wavevectors q are in the reciprocal axes of the conventional cell.", "The values leave out spin–orbit coupling.", "The remaining notes are on the crystal's structure and ground state.", "The ground state leaves out spin–orbit coupling, which may narrow or close its gap.", "Without a U, the gap in r²SCAN+rVV10 of a compound with moments on an open d shell can be several times too narrow.", "r²SCAN+rVV10 can choose the wrong magnetic order, or give one to a crystal that really has none."], "caution": "The crystal's structure or ground state is in some doubt; see the notes after the results.", "values": {"conductivity_W_per_m_K": null}, "structure": {"cell": {"a": 7.649, "b": 6.552, "c": 9.522, "beta": 107.76}, "sites": [["Ba", "2e", 0.242, 0.25, 0.0576], ["Y", "2e", 0.2659, 0.25, 0.5637], ["Mn", "2e", 0.7415, 0.25, 0.6786], ["Te", "2e", 0.5589, 0.25, 0.3978], ["Te", "2e", 0.5676, 0.25, 0.8762], ["Te", "4f", 0.0222, 0.5092, 0.7192]], "relaxed_in": "r²SCAN+rVV10", "starting_structure": "a calculated one from the Alexandria database"}, "ground_state": {"method": "r²SCAN+rVV10", "program": "our DFT code", "energy_above_hull_meV_per_atom": 75, "magnetic_order": "antiferromagnetic"}, "notes_on_the_results": {"notes": ["No conductivity was calculated, since the Boltzmann equation needs every phonon to be real.", "There are imaginary modes at 2 of the 8 wavevectors that were calculated. The lowest calculated mode is 15i cm⁻¹ at q = (1/2, 0, 0). It has 85% of its kinetic energy on Te and 11% on Mn, and moves the atoms mostly along b. Te moves furthest. So the crystal would probably distort at 0 K, unless zero-point motion prevents it. Heat can make such a structure stable, which harmonic phonons can't show.", "The remaining notes are on the crystal's structure and ground state.", "In its magnetic order, a distortion strains the crystal by up to 1.0% and shifts atoms by up to 0.10 Å, which is averaged out in the structure that is given."]}, "run_times": {"this_property": ["Our DFT code, r²SCAN+rVV10 single point, 190 runs (spin-polarised): from 43 s to 4.1 min (both of those: 28 atoms, 32 k-points) on 16 vCPUs (Intel Xeon), summing to 6.0 h.", "Our DFT code, PBEsol+U single point, 4 runs (28 atoms, spin-polarised): from 10 s (12 k-points) to 40 s (4×4×4 k-mesh) on 16 vCPUs (Intel Xeon), summing to 1.7 min.", "Our DFT code, PBEsol+U search for the lowest filling of the orbitals (28 atoms, 4 k-points, spin-polarised, light settings): 66 s on 4 vCPUs (Intel Xeon).", "Our DFT code, PBEsol+U relaxation (28 atoms, 3×3×3 k-mesh, spin-polarised, 12 steps): 87 s on 16 vCPUs (Intel Xeon).", "Our DFT code, PBEsol+U single point with band energies, 6 runs (28 atoms, 48 k-points, spin-polarised): from 66 s (bands at 31 k-points) to 4.2 min (bands at 105 k-points) on 16 vCPUs (Intel Xeon), summing to 13 min.", "phonopy, phonon spectrum and thermal properties from given force constants (14 atoms): 2 s on 4 vCPUs (Intel Xeon).", "phonopy, phonon density of states from given force constants (14 atoms): 1 s on 4 vCPUs (Intel Xeon).", "Together these used 101 vCPU-hours."]}}